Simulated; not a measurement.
{"fragment": "Zn(acac)", "formula": "ZnC5H7O2", "abbreviations": {"acac": "acetylacetonate, C5H7O2"}, "face": "Ru(0001)", "about": "Part of a network of reactions for the thermal atomic layer deposition of Ru on itself. The slab was cut from the crystal at rev-vdW-DF2's lattice (a = 2.711, c = 4.276 Å), and is 6.4 Å thick, with its lowest 50% of atoms held. In rev-vdW-DF2's tests of this slab with Cl, CO and an adatom, a finer k-mesh than the energies' moved an energy of adsorption by up to 0.01 eV (0.5%), a wider cell (where the site was the same) by 0.01 eV (0.6%), and more held layers by 0.07 eV (3.3%), where the percentages are of those energies' mean size.", "method": "Plane-wave PAW DFT. rev-vdW-DF2 made the structures and vibrations, from starts that learned potentials proposed, and r²SCAN+rVV10, optB88-vdW and RPBE are single points on those structures. optB88-vdW is close kin to rev-vdW-DF2, so their agreement shows little, and RPBE has no dispersion, so it binds large fragments too weakly. A star marks what is adsorbed. Each fragment is alone in its cell on a clean face, where a film that grows is crowded and rough. Energies are electronic, with no zero-point energy unless they say so. The slab is Ru64, with its lowest 32 atoms held, in a cell of 1.02 nm² by 27.5 Å, with a dipole correction. Its k-mesh is 2×2 shifted for structures and 3×3 shifted for energies, which are extrapolated from a Gaussian smearing of 0.2 eV. Each energy had a search for lower electronic states. rev-vdW-DF2's also tested for a magnet, and the other methods have spin only where it found one. Free molecules and solids were relaxed in rev-vdW-DF2 too, in cells and meshes of their own, and each method has one cutoff for them and the slab. Atoms count as bonded within 1.22 times the sum of their covalent radii plus 0.1 Å, and hollows of different stacking aren't told apart. Wavenumbers are with the slab held still, so by the reduced mass the stretch of a bond to one of its atoms is too low, by up to about half where that atom is much the lighter.", "search": "The learned potential PET-MAD relaxed 112 starts, which were made by docking it at random sites. It then tried 96 changes to the lowest. Another learned potential relaxed 144 more starts. DFT relaxed 5 of the proposed structures.", "known_errors": ["Against 9 binding energies of H, O and small molecules on Ru, Rh and Ir, derived from measurements, the mean absolute error was 0.33 eV (29% of the mean size) in rev-vdW-DF2, 0.49 (43%) in r²SCAN+rVV10, 0.33 (29%) in optB88-vdW and 0.29 (25%) in RPBE. In rev-vdW-DF2, all of them were too strong. RPBE's error is mostly that of NH₃ and two alkanes, which it binds too weakly or not at all. In rev-vdW-DF2, 7 differences between them of over 0.2 eV (0.61 on average) were 25% off, and 100% had the right sign. So rev-vdW-DF2 missed our pass mark (0.2 eV and 25%, with differences under 50% off and 85% right in sign). Trends between faces are barely tested. No measured case had a halogen, a precursor or a large ligand, or was on Mo or a compound.", "In all 26 whole reactions that were checked against tabulated enthalpies (of metal halides, carbonyls and RuO₄), all four methods put the way from the gaseous precursor to the film too far uphill, by a mean 1.6 to 1.9 eV a molecule (47% to 57% of the mean size). Their spread doesn't show this error, and how it's shared among the steps is unknown.", "A random 75 early fragments were searched again, about three times as hard and from another seed. In rev-vdW-DF2 that found a state over 0.1 eV lower (3% of a mean formation energy) in 6 of them, by at most 0.8 eV. The larger ones among them had had about 50 to 65 starts on PET-MAD, where later ones have 112."], "first_starts_that_became_something_else_on_PET-MAD": {"Zn* + acac*": 9}, "formation_energy_eV": {"reaction": "Zn(solid) + 5 CH4(g) + 2 H2O(g) → Zn(acac)* + 8.5 H2(g)", "rev-vdW-DF2": 3.33, "r²SCAN+rVV10": 3.56, "optB88-vdW": 3.33, "RPBE": 6.28, "range": "2.95 eV, 72% of their mean size (0.23 eV without RPBE)", "signs": "agree"}, "in_rev-vdW-DF2": {"bonded": "Zn to 3 Ru; H to 1 Ru (×2); O to 1 Ru (×2); C to 1 Ru", "bonds_to_the_slab_Å": {"Zn1–Ru(s)": [2.44, 2.82, 2.83], "H5–Ru(s)": [1.95], "O7–Ru(s)": [2.2], "C8–Ru(s)": [2.21], "H14–Ru(s)": [1.95], "O15–Ru(s)": [2.2]}, "own_bonds_Å": {"C2–H5": 1.16, "C2–C6": 1.5, "Zn1–O7": 2.1, "C6–O7": 1.33, "C6–C8": 1.44, "C8–C10": 1.44, "C10–C11": 1.5, "C11–H14": 1.16, "Zn1–O15": 2.09, "C10–O15": 1.33}, "bader_charge_e": -0.41, "bader_charges_e": {"Zn1": 0.59, "C2": -0.04, "C6": 0.59, "O7": -1.12, "C8": -0.12, "C10": 0.59, "C11": -0.04, "O15": -1.12}, "work_function_eV": {"clean": 5.3, "with_it": 3.96}, "d_band_centre_of_the_bonded_atoms_when_clean_eV": -1.46, "largest_move_of_a_slab_atom_Å": 0.08, "wavenumbers_cm-1": "61 72 85 143 145 174 198 204 221 236 248 285 287 344 370 405 441 504 556 620 779 854 882 945 959 992 997 1113 1186 1249 1258 1309 1320 1378 1382 1432 1495 1497 2268 2281 2936 2937 3042 3044 3061", "poses_and_their_eV_above_it_on_the_structures_mesh": [["Zn to 3 Ru; C to 1 Ru (×2); H to 1 Ru; O to 1 Ru", 0.0], ["Zn to 3 Ru; H to 1 Ru (×2); O to 1 Ru (×2); C to 1 Ru", 0.0], ["Zn to 3 Ru; C to 1 Ru (×2); O to 2 Ru", 0.05], ["Zn to 3 Ru; O to 1 Ru", 0.18]], "structure_Å": "Zn1 0.00 0.00 2.14; C2 1.87 -3.97 2.62; H3 1.18 -4.12 3.47; H4 2.88 -4.31 2.87; H5 1.42 -4.73 1.88; C6 1.81 -2.53 2.22; O7 0.58 -2.01 2.19; C8 3.01 -1.74 2.28; H9 3.90 -2.26 2.65; C10 3.09 -0.31 2.22; C11 4.37 0.35 2.62; H12 5.17 -0.36 2.87; H13 4.16 1.02 3.48; H14 4.80 1.13 1.89; O15 2.03 0.50 2.19; Ru(s) 1.76 0.60 0.01; Ru(s) -1.00 0.58 -0.01; Ru(s) 0.36 -1.83 0.01; Ru(s) 1.75 -4.19 0.04; Ru(s) 3.14 -1.81 0.07; Ru(s) 4.50 0.57 0.04"}, "run_times": ["a search for a fragment's poses with the learned potential PET-MAD (79 atoms): 771 s on 16 vCPUs (Intel Xeon).", "relaxations with a learned potential, and not DFT (79 atoms): 31 s on one shared H100.", "rev-vdW-DF2 relaxation of a slab, 6 runs (64 to 79 atoms): 29 to 293 s each on 16 vCPUs (AMD EPYC, Intel Xeon).", "rev-vdW-DF2 single point on a slab, with a search for lower electronic states, 4 runs (64 to 79 atoms): 17 to 806 s each on 16 vCPUs (AMD EPYC, Intel Xeon).", "r²SCAN+rVV10 single point on a slab, with a search for lower electronic states, 2 runs (64 to 79 atoms): 195 to 756 s each on 16 vCPUs (AMD EPYC, Intel Xeon).", "optB88-vdW single point on a slab, with a search for lower electronic states, 2 runs (64 to 79 atoms): 38 to 141 s each on 16 vCPUs (AMD EPYC, Intel Xeon).", "RPBE single point on a slab, with a search for lower electronic states, 2 runs (64 to 79 atoms): 31 to 65 s each on 16 vCPUs (AMD EPYC, Intel Xeon).", "rev-vdW-DF2 force constants of an adsorbate by finite differences in the DFT code, 3 runs (79 atoms): 536 to 884 s each on 16 vCPUs (AMD EPYC, Intel Xeon)."]}